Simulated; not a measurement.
{"formula": "Hf3Zr3IrBi2", "space_group": "P-62m", "property": "Mössbauer parameters", "of": {"nucleus": "193Ir"}, "method": {"name": "r²SCAN", "program": "dft", "known_error": "These runs use's own PAW data, which differ from the ground state's."}, "notes": ["Spin–orbit coupling is left out, which can move the gradients at and beside Hf, Ir and Bi. In our tests it moved some heavy elements' by next to nothing, and Bi's in Bi₂Se₃ by over half."], "values": {"sites": {"Ir": {"isomer_shift_mm_per_s": 2.52, "quadrupole_splitting_mm_per_s": 6.03, "Vzz_1e21_V_per_m2": 39.1, "asymmetry": 0, "Vzz_axis": "along c"}}}, "structure": {"cell": {"a": 7.927, "c": 3.685}, "sites": [["Hf", "3f", 0.2427, 0, 0], ["Zr", "3g", 0.6021, 0, 0.5], ["Ir", "1b", 0, 0, 0.5], ["Bi", "2c", "1/3", "2/3", 0]], "relaxed_in": "r²SCAN", "starting_structure": "a calculated one from the Open Quantum Materials Database"}, "ground_state": {"method": "r²SCAN", "program": "dft", "energy_above_hull_meV_per_atom": 0, "magnetic_order": "none"}, "notes_on_the_results": {"notes": ["The parameters are for atoms at rest. Velocities are for the γ ray of 73 keV. The splitting has the sign of eQVzz, for the ground level's tabulated quadrupole moment Q of +751 mb (Stone, IAEA, INDC(NDS)-0833, 2021).", "By Löwdin's projections in the DFT code, Ir's d orbitals hold 7.89 electrons, and dxy + dx²−y² − (dxz + dyz)/2 − dz² is +0.05, with z along the axis of Vzz. These counts move charge from anions to cations, so they compare only between sites with like neighbours, and to about 0.03 electron. A positive imbalance makes Vzz more positive, but uneven p orbitals, which aren't counted, often outweigh it.", "The isomer shift is against Ir metal, from the density at the nucleus by a straight line that is fitted to the measured shifts of 7 sites. So few sites make the known error itself unsure, and five of them are complex ions, which we calculated in salts of our own choice."]}, "run_times": {"this_property": ["r²SCAN single point with electric field gradients (9 atoms, 2,662 k-points): 1.8 min on 4 vCPUs (Intel Xeon).", "r²SCAN single point with electric field gradients on a coarser k-mesh as a check (9 atoms, 1,088 k-points): 51 s on 4 vCPUs (Intel Xeon).", "r²SCAN single point (9 atoms, 686 k-points): 67 s on 4 vCPUs (AMD EPYC).", "Together these used 15 vCPU-minutes."]}}